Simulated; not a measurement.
{"material": "amorphous SiO₂/largely crystalline HfO₂ with an oxide layer of Y, at 3.6×10¹⁴ cations/cm²", "family": "thinner and thicker dipole layers between amorphous silica and largely crystalline hafnia", "design": {"dopant": "Y", "codopant": null, "share": 50, "cations": 4}, "added_cations_1e14_per_cm2": {"Y": 3.63}, "method": "Learned potentials made this structure. NEP89 quenched the two films, and PET-MAD relaxed them, and then, with every mass set to 25 u, melted the middle of the stack at 5000 K, held it at 3200 K for 4.5 ps, cooled it to 1400 K in 9 ps and then to 100 K, and relaxed it. r²SCAN at 500 eV (PAW, Γ point, dipole correction) then relaxed it for up to 12 steps, towards 0.12 eV/Å. Atoms tagged 0 stayed where the potentials put them, and those tagged 2 moved as one body. The undoped stacks' and crystalline oxides' values were calculated beforehand in the DFT code, with the same PAW files. A threshold shift is the vacuum step of a blank, which is the same stack with a layer of HfO₂, less this stack's. The blank's layer has as many cations as this one. What HSE06 adds to the blank is taken from a blank with eight. No cell was tested for whether bonds still join the silica to the hafnia.", "check_against_measurements": "At this dose the method failed its check. With La, Al and Y, mean shifts from the blank were 0.165 V off, where predicting no shift gives 0.166, though the three came out in the measured order. From the stack with no layer, which wasn't the check's zero, they were 0.05 V off. The measured values were interpolated or scaled from other doses, and the other elements and quantities are unchecked at this one. Measured with Y alone, in other stacks: −0.14 V for 0.1 nm of its oxide, and −0.22 V for 0.7 nm (Zheng et al., IEEE Transactions on Electron Devices, 2022).", "limits": "There is no silicon channel, gate metal or fixed charge, and the layer was put at the interface by hand. The potentials have no explicit long-range electrostatics. PET-MAD's energies favour large dipoles more than r²SCAN's do, so it probably exaggerates differences between layers. The slab's free faces can set its gap. The melt's height is fixed by an assumed volume for each oxide, which the added thickness mostly repeats.", "note": "This is one small glass. Its step scatters from glass to glass by 0.6 to 1.2 V, depending on the layer, so only the mean of many is a prediction. A state's shares are as the DFT code divides it among the atoms, and another division would give other shares.", "zero_of_the_shifts": "The blank only adds HfO₂ to HfO₂, which should shift nothing, yet its vacuum step lies 0.21 ± 0.05 V from that of the stack with no layer, for an unknown cause. So the zero of these shifts is unsure by about that much, and those from the blank were mostly more negative than the measured ones. This layer's mean shift is negative from the blank and positive from the stack with no layer, so the calculation doesn't show which way it moves a threshold.", "threshold_shift_of_all_cells_V": {"mean": -0.165, "standard_error": 0.071, "cells": 128, "mean_from_the_stack_with_no_layer": 0.048}, "r2SCAN": {"vacuum_step_hafnia_less_silica_eV": -2.067, "slab_gap_eV": 4.031, "highest_filled_state_shares": {"O": 0.95, "Si": 0.04, "Hf": 0.02, "Y": 0.0}, "lowest_empty_state_shares": {"O": 0.43, "Si": 0.0, "Hf": 0.52, "Y": 0.04}, "threshold_shift_V": 0.754, "largest_force_left_eV_per_angstrom": 0.056, "dopants": {"Y": {"effective_coordination_number": 5.07, "oxygen_bond_angstrom": 2.266, "share_of_its_oxygens_on_Si": 0.24, "share_of_its_oxygens_on_Hf": 0.95}}, "Si_O_Si_bridges": 41, "oxygens_on_one_Si": 14, "O_O_bonds": 0}, "structure_from_the_learned_potentials": {"cell_angstrom": [10.5, 10.5, 28.0], "elements": "O Si O Si O O O Si Si Si Si O O O O O O O Si O O O O O O O O Si Si O O O Si Si Si Si O O O O O Si O Si Si O O Si O O O Si Si Si O O Si O O O O O O O O O O Si Si O O Si O O O O Hf O Hf O Hf O O O O O O O Hf O O O O Hf O Hf Hf Hf Hf Hf O O O O O O O O Hf Hf O O O O O O O O Hf Hf O O Hf O Hf O O Hf O Hf O Hf O O Hf O Hf O Hf Hf O Hf O O O Y Y O O O Y O O Y", "tags": "1110001101110111100011001101110100101100111100011110000000010000010000011221121111111212211212212211222212111121112221121222222221121121221211221111111111", "positions_angstrom": [[8.78, 6.681, 12.271], [2.985, 2.034, 12.229], [5.192, 3.248, 14.509], [8.991, 2.382, 6.484], [5.299, 9.043, 7.384], [9.316, 6.219, 5.398], [6.124, 3.97, 12.141], [5.763, 2.71, 13.112], [4.609, 7.704, 7.966], [2.019, 4.814, 11.49], [0.826, 7.802, 15.26], [1.755, 9.874, 10.163], [9.418, 9.768, 7.746], [5.353, 6.933, 14.447], [7.282, 5.23, 10.013], [2.96, 6.144, 11.525], [4.369, 5.17, 9.678], [3.86, 3.095, 8.272], [1.38, 1.75, 6.843], [6.755, 5.609, 5.391], [2.479, 3.589, 12.476], [4.419, 7.703, 9.578], [10.026, 8.776, 5.397], [5.055, 3.831, 6.132], [6.698, 8.713, 13.249], [8.511, 1.037, 10.327], [8.08, 2.36, 7.838], [4.307, 6.482, 10.649], [10.137, 6.564, 11.424], [0.647, 7.858, 11.679], [10.437, 7.407, 7.596], [6.994, 1.609, 13.238], [5.292, 5.45, 6.064], [2.692, 6.386, 6.415], [2.511, 0.658, 9.504], [8.342, 5.941, 9.024], [5.382, 6.901, 11.786], [9.787, 5.991, 9.92], [0.071, 2.704, 6.757], [8.96, 0.892, 5.78], [1.968, 4.306, 9.942], [7.179, 3.862, 10.897], [0.565, 5.307, 12.094], [0.484, 9.404, 11.087], [9.948, 10.167, 6.248], [8.339, 5.241, 7.583], [8.464, 3.611, 5.565], [7.517, 1.552, 9.164], [10.481, 0.059, 12.099], [2.94, 6.879, 17.912], [1.97, 6.656, 15.459], [4.161, 2.634, 6.75], [5.199, 0.071, 7.898], [8.218, 5.172, 5.964], [0.951, 0.298, 6.245], [2.693, 2.35, 6.078], [10.4, 7.28, 5.965], [2.547, 5.174, 7.508], [3.906, 0.121, 8.877], [9.855, 9.005, 10.025], [8.208, 7.57, 8.865], [5.4, 6.366, 7.431], [3.919, 6.022, 5.381], [6.625, 0.3, 8.606], [1.715, 1.569, 8.407], [2.667, 1.697, 10.713], [4.995, 1.237, 6.772], [9.597, 8.398, 8.596], [3.162, 4.442, 8.836], [3.12, 7.67, 7.309], [1.366, 6.71, 5.564], [5.302, 7.842, 13.101], [0.443, 6.11, 18.858], [1.944, 9.676, 22.615], [1.945, 6.179, 22.619], [10.125, 2.529, 13.624], [3.34, 10.082, 14.468], [1.942, 2.676, 22.615], [8.883, 1.517, 12.261], [8.606, 9.564, 18.537], [1.678, 1.57, 17.755], [8.129, 2.712, 18.297], [0.26, 2.438, 18.978], [5.692, 7.039, 17.417], [6.932, 10.483, 16.724], [4.349, 4.429, 20.605], [8.36, 6.873, 18.122], [9.598, 4.434, 20.604], [3.095, 7.927, 22.19], [3.124, 0.31, 18.205], [5.075, 0.44, 15.032], [9.602, 7.926, 20.606], [3.861, 9.036, 16.27], [3.091, 0.927, 22.188], [6.87, 0.929, 20.802], [10.011, 8.039, 18.489], [0.509, 9.677, 21.086], [5.76, 6.178, 21.09], [1.775, 5.364, 17.24], [7.054, 10.238, 14.683], [9.595, 0.933, 20.603], [1.624, 4.429, 20.801], [9.635, 9.681, 22.554], [9.633, 2.681, 22.555], [2.543, 1.47, 15.811], [9.637, 6.178, 22.561], [4.57, 1.87, 12.405], [0.278, 8.184, 16.72], [9.162, 1.12, 18.475], [3.944, 3.054, 16.011], [6.874, 4.43, 20.799], [0.006, 4.698, 16.477], [8.845, 0.172, 14.101], [3.66, 5.006, 16.192], [4.345, 0.928, 20.605], [7.196, 6.178, 22.618], [4.386, 9.679, 22.563], [0.811, 9.566, 19.039], [4.232, 6.946, 16.164], [8.34, 0.929, 22.187], [1.446, 9.2, 14.646], [4.386, 6.176, 22.558], [8.345, 7.928, 22.189], [1.629, 7.928, 20.799], [3.091, 4.426, 22.189], [7.193, 2.68, 22.616], [6.876, 7.927, 20.801], [5.756, 2.68, 21.089], [7.195, 9.677, 22.616], [4.959, 0.292, 17.205], [4.043, 8.851, 13.132], [5.757, 9.677, 21.09], [2.362, 3.438, 17.578], [5.525, 9.511, 18.742], [0.506, 2.679, 21.086], [8.57, 3.421, 11.603], [8.343, 4.429, 22.189], [1.62, 0.928, 20.798], [8.069, 7.08, 14.115], [0.508, 6.179, 21.089], [5.03, 2.244, 17.373], [7.088, 8.449, 17.606], [4.351, 7.934, 20.608], [4.383, 2.678, 22.558], [7.665, 8.404, 15.636], [0.369, 0.75, 14.592], [3.06, 8.74, 18.861], [6.609, 2.703, 9.897], [10.096, 7.125, 14.449], [10.431, 0.993, 16.848], [9.129, 4.659, 18.271], [8.085, 5.27, 14.691], [2.351, 0.977, 13.291], [10.026, 4.626, 14.236]]}, "structure_after_r2SCAN": {"cell_angstrom": [10.5, 10.5, 28.0], "elements": "O Si O Si O O O Si Si Si Si O O O O O O O Si O O O O O O O O Si Si O O O Si Si Si Si O O O O O Si O Si Si O O Si O O O Si Si Si O O Si O O O O O O O O O O Si Si O O Si O O O O Hf O Hf O Hf O O O O O O O Hf O O O O Hf O Hf Hf Hf Hf Hf O O O O O O O O Hf Hf O O O O O O O O Hf Hf O O Hf O Hf O O Hf O Hf O Hf O O Hf O Hf O Hf Hf O Hf O O O Y Y O O O Y O O Y", "tags": "1110001101110111100011001101110100101100111100011110000000010000010000011221121111111212211212212211222212111121112221121222222221121121221211221111111111", "positions_angstrom": [[8.877, 6.579, 12.211], [3.128, 1.98, 12.186], [5.443, 3.085, 14.438], [8.991, 2.382, 6.484], [5.299, 9.043, 7.384], [9.316, 6.219, 5.398], [6.277, 3.943, 12.131], [5.943, 2.61, 13.0], [4.609, 7.704, 7.966], [2.147, 4.768, 11.51], [1.11, 7.615, 15.07], [1.8, 9.809, 10.077], [9.418, 9.768, 7.746], [5.774, 6.81, 14.3], [7.311, 5.204, 10.008], [3.101, 6.085, 11.576], [4.402, 5.156, 9.64], [3.86, 3.095, 8.272], [1.38, 1.75, 6.843], [6.755, 5.609, 5.391], [2.627, 3.536, 12.482], [4.411, 7.696, 9.577], [10.026, 8.776, 5.397], [5.055, 3.831, 6.132], [6.972, 8.655, 13.113], [8.62, 0.987, 10.247], [8.08, 2.36, 7.838], [4.388, 6.451, 10.622], [10.23, 6.471, 11.361], [0.758, 7.756, 11.582], [10.437, 7.407, 7.596], [7.168, 1.513, 13.075], [5.292, 5.45, 6.064], [2.692, 6.386, 6.415], [2.512, 0.641, 9.48], [8.342, 5.941, 9.024], [5.558, 6.846, 11.665], [9.823, 5.944, 9.866], [0.071, 2.704, 6.757], [8.96, 0.892, 5.78], [2.009, 4.289, 9.966], [7.297, 3.826, 10.867], [0.672, 5.238, 12.057], [0.578, 9.308, 11.03], [9.948, 10.167, 6.248], [8.339, 5.241, 7.583], [8.464, 3.611, 5.565], [7.562, 1.516, 9.148], [10.644, -0.034, 12.064], [3.249, 6.757, 17.712], [2.265, 6.465, 15.227], [4.161, 2.634, 6.75], [5.199, 0.071, 7.898], [8.218, 5.172, 5.964], [0.951, 0.298, 6.245], [2.693, 2.35, 6.078], [10.4, 7.28, 5.965], [2.547, 5.174, 7.508], [3.906, 0.121, 8.877], [9.881, 8.958, 10.035], [8.208, 7.57, 8.865], [5.4, 6.366, 7.431], [3.919, 6.022, 5.381], [6.625, 0.3, 8.606], [1.715, 1.569, 8.407], [2.672, 1.661, 10.706], [4.995, 1.237, 6.772], [9.597, 8.398, 8.596], [3.162, 4.442, 8.836], [3.12, 7.67, 7.309], [1.366, 6.71, 5.564], [5.596, 7.773, 12.982], [0.818, 5.907, 18.707], [2.388, 9.469, 22.452], [2.389, 5.971, 22.456], [10.371, 2.427, 13.487], [3.595, 10.001, 14.435], [2.386, 2.468, 22.452], [9.056, 1.476, 12.16], [9.006, 9.374, 18.394], [2.042, 1.377, 17.61], [8.51, 2.51, 18.177], [0.648, 2.239, 18.83], [6.0, 6.936, 17.254], [7.285, 10.352, 16.638], [4.793, 4.221, 20.443], [8.708, 6.703, 17.997], [10.043, 4.226, 20.441], [3.539, 7.719, 22.028], [3.509, 0.176, 18.126], [5.38, 0.303, 14.968], [10.046, 7.718, 20.443], [4.154, 8.909, 16.195], [3.535, 0.719, 22.025], [7.314, 0.721, 20.639], [10.392, 7.842, 18.337], [0.953, 9.469, 20.923], [6.204, 5.97, 20.927], [2.102, 5.23, 17.056], [7.315, 10.112, 14.581], [10.04, 0.725, 20.44], [2.068, 4.221, 20.638], [10.079, 9.473, 22.391], [10.077, 2.473, 22.392], [2.97, 1.3, 15.734], [10.081, 5.97, 22.398], [4.722, 1.83, 12.273], [0.631, 7.932, 16.568], [9.549, 0.924, 18.333], [4.295, 2.944, 15.994], [7.318, 4.222, 20.637], [0.328, 4.522, 16.346], [9.051, 0.162, 14.015], [4.021, 4.898, 16.088], [4.789, 0.72, 20.442], [7.64, 5.97, 22.455], [4.83, 9.472, 22.4], [1.225, 9.353, 18.875], [4.555, 6.835, 16.0], [8.785, 0.721, 22.024], [1.717, 9.048, 14.517], [4.83, 5.968, 22.396], [8.789, 7.72, 22.026], [2.073, 7.72, 20.636], [3.536, 4.218, 22.026], [7.637, 2.472, 22.453], [7.32, 7.719, 20.638], [6.2, 2.472, 20.926], [7.639, 9.469, 22.453], [5.33, 0.187, 17.124], [4.314, 8.737, 13.132], [6.201, 9.469, 20.927], [2.668, 3.284, 17.411], [5.924, 9.356, 18.636], [0.95, 2.471, 20.923], [8.715, 3.383, 11.52], [8.787, 4.221, 22.026], [2.064, 0.72, 20.636], [8.231, 6.882, 14.07], [0.952, 5.972, 20.927], [5.42, 2.132, 17.332], [7.446, 8.3, 17.496], [4.795, 7.726, 20.445], [4.827, 2.47, 22.395], [7.956, 8.294, 15.52], [0.586, 0.599, 14.421], [3.48, 8.576, 18.702], [6.68, 2.652, 9.925], [10.32, 6.984, 14.321], [10.802, 0.79, 16.704], [9.484, 4.466, 18.137], [8.354, 5.091, 14.685], [2.57, 0.882, 13.244], [10.286, 4.487, 14.163]]}, "run_times": ["melt and quench of 2 cells with the learned potential PET-MAD, 64 runs (154 atoms): 2,004 to 4,438 s each on 4 vCPUs (AMD EPYC, Intel Xeon).", "r²SCAN relaxation, 128 runs (154 atoms): 98 to 738 s each on 16 vCPUs (AMD EPYC, Intel Xeon).", "HSE06 single point, 4 runs (154 atoms): 364 to 607 s each on 16 vCPUs (AMD EPYC)."]}